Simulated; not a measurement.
{"material": "amorphous SiO₂/largely crystalline HfO₂ with an oxide layer of 50% Lu and 50% P", "family": "dipole layers between amorphous silica and largely crystalline hafnia", "design": {"dopant": "P", "codopant": "Lu", "share": 50}, "added_cations_1e14_per_cm2": {"Lu": 3.63, "P": 3.63}, "method": "Learned potentials made this structure. NEP89 quenched the two films, and PET-MAD relaxed them, and then, with every mass set to 25 u, melted the middle of the stack at 5000 K, held it at 3200 K for 4.5 ps, cooled it to 1400 K in 9 ps and then to 100 K, and relaxed it. r²SCAN at 500 eV (PAW, Γ point, dipole correction) then relaxed it for up to 12 steps, towards 0.12 eV/Å. Atoms tagged 0 stayed where the potentials put them, and those tagged 2 moved as one body. The undoped stacks' and crystalline oxides' values were calculated beforehand in the DFT code, with the same PAW files. A threshold shift is the vacuum step of a blank, which is the same stack with a layer of HfO₂, less this stack's. In trials with P alone, no chain of bonds joined the silica to the hafnia in 3 of 16 cells. The shift of such a cell is that of two separate faces with the oxide between them, and not of a bonded gate stack.", "check_against_measurements": "This method missed its check: for six elements, differences between mean shifts were 0.32 V off, where 0.25 was allowed and predicting no change gives 0.44. That supports a large change's direction, and not its size. The other quantities are unchecked. No measured shift was compared for Lu. No measured shift was compared for P.", "limits": "There is no silicon channel, gate metal or fixed charge, and the layer was put at the interface by hand. The potentials have no explicit long-range electrostatics. PET-MAD's energies favour large dipoles more than r²SCAN's do, so it probably exaggerates differences between layers. The slab's free faces can set its gap. The melt's height is fixed by an assumed volume for each oxide, which the added thickness mostly repeats.", "note": "This is one small glass. Its step scatters from glass to glass by 0.6 to 1.2 V, depending on the layer, so only the mean of many is a prediction. A state's shares are as the DFT code divides it among the atoms, and another division would give other shares.", "zero_of_the_shifts": "The blank only adds HfO₂ to HfO₂, which should shift nothing, yet its vacuum step lies 0.26 ± 0.05 V from that of the stack with no layer, for an unknown cause. So the zero of these shifts is unsure by about that much, and those from the blank were mostly more negative than the measured ones.", "threshold_shift_of_all_cells_V": {"mean": -0.295, "standard_error": 0.094, "cells": 126, "mean_from_the_stack_with_no_layer": -0.034}, "r2SCAN": {"vacuum_step_hafnia_less_silica_eV": -2.463, "slab_gap_eV": 3.384, "highest_filled_state_shares": {"O": 0.92, "Si": 0.04, "Hf": 0.0, "Lu": 0.04, "P": 0.0}, "lowest_empty_state_shares": {"O": 0.41, "Si": 0.0, "Hf": 0.58, "Lu": 0.0, "P": 0.01}, "threshold_shift_V": 1.464, "largest_force_left_eV_per_angstrom": 0.114, "dopants": {"Lu": {"effective_coordination_number": 5.1, "oxygen_bond_angstrom": 2.205, "share_of_its_oxygens_on_Si": 0.35, "share_of_its_oxygens_on_Hf": 0.45}, "P": {"effective_coordination_number": 3.95, "oxygen_bond_angstrom": 1.54, "share_of_its_oxygens_on_Si": 0.06, "share_of_its_oxygens_on_Hf": 0.62}}, "Si_O_Si_bridges": 44, "oxygens_on_one_Si": 8, "O_O_bonds": 0}, "structure_from_the_learned_potentials": {"cell_angstrom": [10.5, 10.5, 30.0], "elements": "O O Si Si Si Si O Si O O O Si O O O O O O O O Si Si Si Si O O O O O O O Si O O O O O O Si O Si O O O Si Si Si Si O O Si Si Si O O O Si O O O O O O Si Si Si O O O O O O Hf O O O Hf O Hf O O Hf Hf O Hf O O O O Hf O Hf Hf O O O O O O O O O O O O O O O O Hf O O Hf Hf O Hf O O O O Hf Hf Hf O Hf Hf Hf Hf O O O O O O Hf O O O O Hf Hf O O Hf Lu O O O Lu Lu O O P P O O O O O O O Lu P P O O O O", "tags": "010000111110011101010010010000100010011011011011111011111011000100110000112111222221222122211122112221212111111212222112121212211211222112112121111111111111111111111111", "positions_angstrom": [[1.488, 1.186, 7.029], [3.655, 1.359, 10.102], [5.208, 3.607, 6.373], [2.001, 6.512, 8.594], [0.108, 1.765, 7.724], [2.524, 10.424, 6.803], [0.402, 4.166, 11.236], [8.039, 1.372, 11.858], [3.874, 3.072, 11.977], [2.794, 5.291, 17.454], [6.896, 2.515, 12.096], [10.142, 4.735, 8.024], [2.964, 9.984, 8.322], [9.434, 8.755, 10.676], [4.696, 9.345, 9.928], [8.109, 0.42, 13.101], [0.076, 7.246, 5.23], [1.562, 8.242, 12.048], [6.92, 10.474, 6.242], [4.228, 8.095, 11.981], [5.449, 0.636, 6.576], [6.545, 5.991, 6.515], [4.211, 4.641, 11.659], [3.738, 6.014, 6.238], [5.057, 3.62, 7.99], [6.764, 4.092, 10.064], [7.717, 6.801, 5.759], [5.443, 2.107, 5.896], [2.614, 6.814, 5.406], [1.752, 9.341, 5.871], [2.406, 7.135, 10.003], [5.653, 4.68, 9.053], [9.348, 0.839, 7.214], [1.266, 7.563, 7.598], [6.815, 8.843, 11.13], [9.539, 5.99, 7.203], [3.376, 6.123, 7.823], [5.973, 9.179, 14.296], [9.927, 5.0, 12.24], [9.103, 8.836, 6.344], [1.066, 8.78, 16.324], [0.28, 1.944, 9.342], [10.342, 3.314, 7.243], [9.359, 2.26, 11.481], [6.947, 4.071, 11.682], [9.23, 7.217, 6.159], [3.7, 1.441, 11.738], [5.239, 9.285, 11.433], [4.41, 5.008, 10.068], [9.308, 4.149, 9.311], [10.094, 3.079, 10.311], [4.172, 0.146, 9.201], [2.872, 7.289, 11.545], [8.336, 4.769, 12.107], [10.137, 6.569, 12.006], [8.204, 10.343, 16.603], [10.32, 8.157, 11.948], [7.96, 9.428, 8.439], [2.365, 0.962, 12.462], [7.88, 0.551, 10.441], [6.523, 4.466, 5.947], [3.907, 4.44, 5.81], [3.986, 0.092, 6.056], [8.017, 9.475, 10.125], [1.427, 7.761, 5.981], [8.323, 10.082, 7.012], [5.684, 4.87, 12.338], [3.107, 5.769, 12.145], [5.176, 6.732, 6.048], [1.083, 5.178, 8.634], [6.45, 5.825, 8.166], [5.37, 0.556, 8.195], [9.446, 4.482, 19.26], [0.818, 5.662, 19.045], [7.586, 4.24, 22.948], [0.46, 4.004, 16.05], [7.617, 1.401, 20.721], [4.536, 7.667, 15.73], [7.587, 8.021, 24.327], [0.591, 6.774, 22.746], [4.086, 4.246, 22.958], [5.837, 5.357, 23.231], [4.085, 8.024, 24.333], [9.56, 5.556, 20.962], [5.837, 0.113, 23.24], [0.586, 4.245, 22.957], [9.336, 1.475, 24.72], [10.153, 8.284, 17.012], [2.335, 1.48, 24.727], [4.086, 2.776, 24.351], [5.836, 1.477, 24.717], [0.624, 6.855, 20.645], [4.428, 6.458, 17.277], [8.513, 4.374, 15.314], [2.336, 9.172, 24.764], [2.336, 3.925, 24.77], [4.646, 4.947, 19.284], [0.619, 0.5, 18.884], [9.333, 3.92, 24.769], [0.589, 9.499, 22.947], [4.079, 1.527, 22.764], [3.843, 2.6, 18.853], [2.335, 6.73, 24.711], [10.415, 4.538, 13.731], [7.585, 1.522, 22.762], [9.093, 2.784, 20.392], [2.127, 8.803, 17.563], [2.261, 2.79, 20.816], [5.783, 0.527, 21.083], [4.238, 1.148, 17.378], [9.316, 0.388, 21.14], [4.074, 6.775, 22.747], [8.875, 8.93, 18.334], [0.588, 8.022, 24.332], [5.838, 9.168, 24.759], [2.336, 0.118, 23.245], [7.586, 9.495, 22.941], [2.488, 5.459, 20.934], [4.554, 7.54, 18.942], [4.085, 9.5, 22.948], [1.994, 9.57, 19.371], [0.586, 2.775, 24.352], [3.95, 1.497, 20.602], [9.338, 6.725, 24.699], [0.452, 1.711, 20.529], [9.336, 5.356, 23.231], [2.336, 5.362, 23.236], [4.047, 6.728, 20.617], [2.644, 1.712, 16.534], [5.839, 3.922, 24.77], [5.858, 5.578, 21.122], [2.405, 7.996, 20.61], [5.834, 6.728, 24.698], [0.588, 1.527, 22.765], [7.586, 2.773, 24.348], [2.236, 0.306, 21.091], [10.35, 8.426, 19.729], [9.335, 9.166, 24.757], [7.64, 7.591, 17.96], [7.765, 6.082, 16.398], [9.338, 0.112, 23.24], [0.637, 3.16, 18.861], [7.585, 6.769, 22.744], [2.441, 4.109, 19.238], [0.818, 5.978, 16.801], [4.841, 10.043, 16.348], [5.926, 5.433, 16.713], [3.754, 0.085, 19.053], [8.138, 9.388, 14.483], [0.552, 1.746, 16.735], [7.778, 0.312, 18.892], [8.841, 2.129, 17.501], [7.756, 1.076, 17.466], [5.988, 4.496, 19.99], [9.311, 5.499, 17.563], [9.909, 2.235, 14.836], [5.908, 3.058, 20.548], [6.353, 1.625, 17.266], [0.799, 10.233, 15.647], [10.045, 9.022, 13.268], [4.909, 0.284, 12.066], [1.605, 9.946, 13.599], [4.715, 9.089, 15.134], [9.851, 3.743, 14.963], [1.419, 7.507, 15.418], [7.265, 4.656, 19.212], [3.447, 9.437, 14.384], [8.115, 7.356, 15.05]]}, "structure_after_r2SCAN": {"cell_angstrom": [10.5, 10.5, 30.0], "elements": "O O Si Si Si Si O Si O O O Si O O O O O O O O Si Si Si Si O O O O O O O Si O O O O O O Si O Si O O O Si Si Si Si O O Si Si Si O O O Si O O O O O O Si Si Si O O O O O O Hf O O O Hf O Hf O O Hf Hf O Hf O O O O Hf O Hf Hf O O O O O O O O O O O O O O O O Hf O O Hf Hf O Hf O O O O Hf Hf Hf O Hf Hf Hf Hf O O O O O O Hf O O O O Hf Hf O O Hf Lu O O O Lu Lu O O P P O O O O O O O Lu P P O O O O", "tags": "010000111110011101010010010000100010011011011011111011111011000100110000112111222221222122211122112221212111111212222112121212211211222112112121111111111111111111111111", "positions_angstrom": [[1.488, 1.186, 7.029], [3.662, 1.351, 10.117], [5.208, 3.607, 6.373], [2.001, 6.512, 8.594], [0.108, 1.765, 7.724], [2.524, 10.424, 6.803], [0.413, 4.194, 11.235], [8.064, 1.409, 11.859], [3.906, 3.069, 11.99], [3.142, 5.491, 17.538], [6.906, 2.532, 12.107], [10.142, 4.735, 8.024], [2.964, 9.984, 8.322], [9.47, 8.819, 10.701], [4.703, 9.338, 9.916], [8.223, 0.51, 13.136], [0.076, 7.246, 5.23], [1.607, 8.234, 12.055], [6.92, 10.474, 6.242], [4.257, 8.1, 11.978], [5.449, 0.636, 6.576], [6.545, 5.991, 6.515], [4.232, 4.64, 11.664], [3.738, 6.014, 6.238], [5.057, 3.62, 7.99], [6.774, 4.112, 10.074], [7.717, 6.801, 5.759], [5.443, 2.107, 5.896], [2.614, 6.814, 5.406], [1.752, 9.341, 5.871], [2.416, 7.131, 10.006], [5.653, 4.68, 9.053], [9.348, 0.839, 7.214], [1.266, 7.563, 7.598], [6.84, 8.834, 11.108], [9.539, 5.99, 7.203], [3.376, 6.123, 7.823], [6.196, 9.284, 14.324], [9.948, 5.042, 12.234], [9.103, 8.836, 6.344], [1.366, 8.983, 16.442], [0.284, 1.956, 9.343], [10.342, 3.314, 7.243], [9.364, 2.301, 11.466], [6.964, 4.089, 11.686], [9.23, 7.217, 6.159], [3.751, 1.437, 11.746], [5.271, 9.284, 11.409], [4.417, 5.01, 10.077], [9.307, 4.167, 9.315], [10.109, 3.106, 10.299], [4.172, 0.146, 9.201], [2.909, 7.281, 11.535], [8.358, 4.776, 12.142], [10.127, 6.616, 11.986], [8.498, 10.475, 16.722], [10.364, 8.198, 11.951], [7.96, 9.428, 8.439], [2.435, 0.931, 12.494], [7.873, 0.56, 10.468], [6.523, 4.466, 5.947], [3.907, 4.44, 5.81], [3.986, 0.092, 6.056], [8.035, 9.492, 10.122], [1.427, 7.761, 5.981], [8.323, 10.082, 7.012], [5.702, 4.883, 12.348], [3.13, 5.771, 12.158], [5.176, 6.732, 6.048], [1.083, 5.178, 8.634], [6.45, 5.825, 8.166], [5.37, 0.556, 8.195], [9.866, 4.742, 19.393], [1.213, 5.925, 19.145], [8.029, 4.502, 23.046], [0.776, 4.214, 16.023], [8.055, 1.652, 20.816], [4.768, 7.929, 15.88], [8.03, 8.283, 24.425], [1.034, 7.036, 22.843], [4.529, 4.508, 23.055], [6.28, 5.618, 23.329], [4.528, 8.286, 24.43], [9.986, 5.806, 21.097], [6.28, 0.374, 23.337], [1.029, 4.507, 23.055], [9.779, 1.737, 24.818], [10.491, 8.463, 17.162], [2.778, 1.742, 24.825], [4.529, 3.038, 24.449], [6.28, 1.739, 24.815], [1.04, 7.116, 20.734], [4.751, 6.681, 17.376], [8.776, 4.515, 15.48], [2.78, 9.434, 24.862], [2.779, 4.186, 24.868], [5.05, 5.189, 19.399], [1.09, 0.75, 18.989], [9.776, 4.182, 24.867], [1.032, 9.761, 23.045], [4.522, 1.789, 22.862], [4.272, 2.839, 18.952], [2.778, 6.992, 24.808], [10.507, 4.654, 13.726], [8.028, 1.784, 22.86], [9.513, 3.03, 20.501], [2.464, 9.003, 17.648], [2.691, 3.028, 20.909], [6.215, 0.769, 21.188], [4.609, 1.414, 17.431], [9.753, 0.643, 21.241], [4.517, 7.037, 22.844], [9.202, 9.088, 18.476], [1.031, 8.284, 24.43], [6.281, 9.43, 24.857], [2.779, 0.38, 23.343], [8.029, 9.757, 23.039], [2.918, 5.708, 21.03], [4.906, 7.783, 19.026], [4.528, 9.761, 23.045], [2.448, 9.806, 19.449], [1.029, 3.037, 24.45], [4.39, 1.727, 20.676], [9.78, 6.987, 24.797], [0.887, 1.95, 20.61], [9.779, 5.618, 23.329], [2.779, 5.624, 23.334], [4.465, 6.974, 20.713], [2.991, 1.996, 16.66], [6.282, 4.184, 24.868], [6.297, 5.83, 21.219], [2.815, 8.245, 20.713], [6.278, 6.99, 24.796], [1.031, 1.789, 22.862], [8.029, 3.035, 24.446], [2.687, 0.542, 21.187], [10.714, 8.661, 19.854], [9.778, 9.427, 24.855], [8.007, 7.707, 18.181], [8.095, 6.224, 16.57], [9.781, 0.374, 23.338], [1.033, 3.412, 18.973], [8.028, 7.03, 22.841], [2.852, 4.34, 19.331], [1.17, 6.16, 16.852], [5.103, 10.347, 16.303], [6.236, 5.646, 16.837], [4.182, 0.319, 19.107], [8.341, 9.526, 14.564], [0.9, 1.95, 16.783], [8.148, 0.486, 19.026], [9.24, 2.241, 17.623], [8.127, 1.222, 17.586], [6.398, 4.744, 20.089], [9.716, 5.664, 17.656], [10.157, 2.394, 14.944], [6.333, 3.31, 20.659], [6.742, 1.814, 17.402], [1.092, 10.425, 15.746], [10.144, 9.051, 13.296], [4.973, 0.286, 12.046], [1.761, 9.891, 13.653], [4.944, 9.297, 15.17], [10.092, 3.903, 15.029], [1.687, 7.753, 15.465], [7.672, 4.896, 19.298], [3.681, 9.596, 14.407], [8.395, 7.518, 15.249]]}, "run_times": ["melt and quench of 2 cells with the learned potential PET-MAD, 64 runs (168 atoms): 2,691 to 5,800 s each on 4 vCPUs (AMD EPYC, Intel Xeon).", "r²SCAN relaxation, 128 runs (168 atoms): 142 to 1,393 s each on 16 vCPUs (AMD EPYC, Intel Xeon).", "HSE06 single point, 4 runs (168 atoms): 432 to 876 s each on 16 vCPUs (AMD EPYC, Intel Xeon)."]}